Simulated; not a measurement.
{"material": "amorphous B₀.₈La₀.₂O₁.₅ on 4H-SiC", "family": "amorphous insulators on GaN and silicon carbide", "design": {"channel": "4H-SiC", "host": "B", "guest": "La", "share": 0.2, "nitrogen": 0}, "what": "one periodic stack of amorphous B₀.₈La₀.₂O₁.₅ and 4H-SiC(0001), with two interfaces", "formula": "La9B37C120H24O81Si120", "method": "Quenched from the melt with the learned potential PET-MAD, and partly relaxed in r²SCAN with the channel's inner planes held. The barriers use this stack's line-up, HSE06 edges for the channel, and dielectric-dependent PBE0 edges for the vibrating glass. The channel is two mirrored halves, whose backs are capped with hydrogen and face each other across a gap.", "check_against_measurements": {"summary": "Barriers for holes were compared with 18 photoemission values from three groups, mostly of simple oxides on GaN. A change of insulator within one group's values was 0.63 eV off, against 1.03 eV for predicting no change, but among the metal oxides alone it was hardly better than predicting no change. Barriers for electrons failed the same check (1.6 eV off, no better than no change), and oxynitrides, the interface's own dipole and the other properties are unchecked.", "properties": {"barrier for holes": {"bar": "missed, with an error in a change of 0.63 eV, where 0.5 was allowed and predicting no change gives 1.03", "least_change_taken_as_resolved": "0.65 eV"}}, "failed": {"barrier for electrons": "an error in a change of 1.63 eV, against a bar of 0.50 and 1.60 for predicting no change"}}, "known_limit": "Against 12 measured cases on GaN and SiC, ten of this method's conduction edges were within about 0.8 eV, as often high as low. MgO's was about 3 eV too low, and that of an oxide of Al and Ti 1.5 eV too high. So a change in the barrier for electrons between insulators was no better than predicting none.", "caveats": ["By our own rule, a cell is partly crystallised if its cations' strongest Bragg peak is over half a perfect crystal's. Glassy ones have 0.15 to 0.4 of it, and some lie between.", "The hybrid's gaps of these glasses can miss those of real films by about 2 eV either way. Silica's is 9.9 eV against a measured 8.9 (Afanas'ev and Stesmans, 2000), and MgO's barriers on GaN are 2.3 eV for holes and 0.1 for electrons, against a measured 1.2 and 2.8 (Supardan and colleagues, 2019)."], "quench_ps": 13.8, "partly_crystallised": false, "strongest_bragg_peak_of_the_cations": 0.147, "barriers_ev": {"electrons": 2.773, "holes": 2.17}, "r2scan_gap_at_one_k_point_ev": 2.473, "largest_force_left_ev_angstrom": 0.114, "structure_from_learned_potential": {"lattice_angstrom": [[9.228, 5.328, 0.0], [-9.228, 5.328, 0.0], [0.0, 0.0, 47.089]], "sites_fractional": [["Si", 0.0018, 0.5024, 0.582], ["Si", 0.1642, 0.8353, 0.5808], ["Si", 0.0022, 0.997, 0.5802], ["Si", 0.1701, 0.3316, 0.5812], ["Si", 0.3351, 0.6668, 0.5813], ["Si", 0.333, 0.1722, 0.5819], ["Si", 0.507, 0.5061, 0.5808], ["Si", 0.6699, 0.8414, 0.5812], ["Si", 0.495, 0.9971, 0.584], ["Si", 0.6688, 0.3322, 0.5822], ["Si", 0.8281, 0.6656, 0.5809], ["Si", 0.8345, 0.1632, 0.5819], ["C", 0.1684, 0.6692, 0.5689], ["C", 0.3331, 0.0037, 0.5695], ["C", 0.1665, 0.1656, 0.5674], ["C", 0.3359, 0.4999, 0.5685], ["C", 0.5001, 0.8353, 0.5687], ["C", 0.5031, 0.3356, 0.569], ["C", 0.6677, 0.6731, 0.5676], ["C", 0.8378, 0.0015, 0.5677], ["C", 0.6658, 0.1639, 0.5697], ["C", 0.8333, 0.5, 0.5689], ["C", 0.9966, 0.829, 0.5674], ["C", 0.0016, 0.3336, 0.5699], ["Si", 0.1669, 0.6672, 0.5285], ["Si", 0.3337, 0.001, 0.5288], ["Si", 0.1666, 0.1664, 0.5279], ["Si", 0.334, 0.5, 0.5284], ["Si", 0.4999, 0.8339, 0.5286], ["Si", 0.5005, 0.3334, 0.5286], ["Si", 0.6668, 0.6683, 0.528], ["Si", 0.8341, 0.0002, 0.528], ["Si", 0.6659, 0.1657, 0.529], ["Si", 0.8332, 0.4999, 0.5286], ["Si", 0.999, 0.8322, 0.5279], ["Si", 0.0, 0.3331, 0.5289], ["C", 0.1667, 0.5, 0.5152], ["C", 0.3333, 0.8333, 0.5152], ["C", 0.1667, 1.0, 0.5152], ["C", 0.3333, 0.3333, 0.5152], ["C", 0.5, 0.6667, 0.5152], ["C", 0.5, 0.1667, 0.5152], ["C", 0.6667, 0.5, 0.5152], ["C", 0.8333, 0.8333, 0.5152], ["C", 0.6667, 1.0, 0.5152], ["C", 0.8333, 0.3333, 0.5152], ["C", 0.0, 0.6667, 0.5152], ["C", 0.0, 0.1667, 0.5152], ["Si", 0.1667, 0.5, 0.475], ["Si", 0.3333, 0.8333, 0.475], ["Si", 0.1667, 1.0, 0.475], ["Si", 0.3333, 0.3333, 0.475], ["Si", 0.5, 0.6667, 0.475], ["Si", 0.5, 0.1667, 0.475], ["Si", 0.6667, 0.5, 0.475], ["Si", 0.8333, 0.8333, 0.475], ["Si", 0.6667, 1.0, 0.475], ["Si", 0.8333, 0.3333, 0.475], ["Si", 0.0, 0.6667, 0.475], ["Si", 0.0, 0.1667, 0.475], ["C", 0.1667, 0.6667, 0.4616], ["C", 0.3333, 0.0, 0.4616], ["C", 0.1667, 0.1667, 0.4616], ["C", 0.3333, 0.5, 0.4616], ["C", 0.5, 0.8333, 0.4616], ["C", 0.5, 0.3333, 0.4616], ["C", 0.6667, 0.6667, 0.4616], ["C", 0.8333, 0.0, 0.4616], ["C", 0.6667, 0.1667, 0.4616], ["C", 0.8333, 0.5, 0.4616], ["C", 0.0, 0.8333, 0.4616], ["C", 0.0, 0.3333, 0.4616], ["Si", 0.1667, 0.6667, 0.4215], ["Si", 0.3333, 0.0, 0.4215], ["Si", 0.1667, 0.1667, 0.4215], ["Si", 0.3333, 0.5, 0.4215], ["Si", 0.5, 0.8333, 0.4215], ["Si", 0.5, 0.3333, 0.4215], ["Si", 0.6667, 0.6667, 0.4215], ["Si", 0.8333, 0.0, 0.4215], ["Si", 0.6667, 0.1667, 0.4215], ["Si", 0.8333, 0.5, 0.4215], ["Si", 0.0, 0.8333, 0.4215], ["Si", 0.0, 0.3333, 0.4215], ["C", 1.0, 0.5, 0.4083], ["C", 0.1667, 0.8333, 0.4083], ["C", 0.0, 0.0, 0.4083], ["C", 0.1667, 0.3333, 0.4083], ["C", 0.3333, 0.6667, 0.4083], ["C", 0.3333, 0.1667, 0.4083], ["C", 0.5, 0.5, 0.4083], ["C", 0.6667, 0.8333, 0.4083], ["C", 0.5, 1.0, 0.4083], ["C", 0.6667, 0.3333, 0.4083], ["C", 0.8333, 0.6667, 0.4083], ["C", 0.8333, 0.1667, 0.4083], ["Si", 1.0, 0.5, 0.3681], ["Si", 0.1667, 0.8333, 0.3681], ["Si", 0.0, 0.0, 0.3681], ["Si", 0.1667, 0.3333, 0.3681], ["Si", 0.3333, 0.6667, 0.3681], ["Si", 0.3333, 0.1667, 0.3681], ["Si", 0.5, 0.5, 0.3681], ["Si", 0.6667, 0.8333, 0.3681], ["Si", 0.5, 1.0, 0.3681], ["Si", 0.6667, 0.3333, 0.3681], ["Si", 0.8333, 0.6667, 0.3681], ["Si", 0.8333, 0.1667, 0.3681], ["C", 0.1667, 0.6667, 0.3547], ["C", 0.3333, 0.0, 0.3547], ["C", 0.1667, 0.1667, 0.3547], ["C", 0.3333, 0.5, 0.3547], ["C", 0.5, 0.8333, 0.3547], ["C", 0.5, 0.3333, 0.3547], ["C", 0.6667, 0.6667, 0.3547], ["C", 0.8333, 0.0, 0.3547], ["C", 0.6667, 0.1667, 0.3547], ["C", 0.8333, 0.5, 0.3547], ["C", 0.0, 0.8333, 0.3547], ["C", 0.0, 0.3333, 0.3547], ["H", 0.1667, 0.6667, 0.332], ["H", 0.3333, 0.0, 0.332], ["H", 0.1667, 0.1667, 0.332], ["H", 0.3333, 0.5, 0.332], ["H", 0.5, 0.8333, 0.332], ["H", 0.5, 0.3333, 0.332], ["H", 0.6667, 0.6667, 0.332], ["H", 0.8333, 0.0, 0.332], ["H", 0.6667, 0.1667, 0.332], ["H", 0.8333, 0.5, 0.332], ["H", 0.0, 0.8333, 0.332], ["H", 0.0, 0.3333, 0.332], ["Si", 0.9985, 0.5047, 0.0002], ["Si", 0.1726, 0.8391, 0.9998], ["Si", 0.0027, 0.0075, 0.998], ["Si", 0.1646, 0.3355, 0.0021], ["Si", 0.3313, 0.6631, 0.0002], ["Si", 0.3369, 0.1724, 0.0012], ["Si", 0.4984, 0.4928, 0.9999], ["Si", 0.6644, 0.8329, 0.9987], ["Si", 0.4928, 0.9977, 0.0001], ["Si", 0.6688, 0.33, 0.0013], ["Si", 0.837, 0.6644, 0.9992], ["Si", 0.8284, 0.1705, 0.9996], ["C", 0.1677, 0.6689, 0.0132], ["C", 0.3326, 0.0039, 0.0144], ["C", 0.1669, 0.1686, 0.0135], ["C", 0.3353, 0.5, 0.0138], ["C", 0.4983, 0.8319, 0.0126], ["C", 0.504, 0.334, 0.0145], ["C", 0.6672, 0.6657, 0.0111], ["C", 0.8325, 0.0019, 0.0113], ["C", 0.6617, 0.1616, 0.0142], ["C", 0.8327, 0.5, 0.0143], ["C", 0.0014, 0.8371, 0.0114], ["C", 0.997, 0.336, 0.0134], ["Si", 0.1669, 0.6671, 0.0534], ["Si", 0.3333, 0.0008, 0.0539], ["Si", 0.1663, 0.1663, 0.0536], ["Si", 0.334, 0.5002, 0.0538], ["Si", 0.4999, 0.8332, 0.0532], ["Si", 0.5009, 0.3335, 0.054], ["Si", 0.6668, 0.6664, 0.0527], ["Si", 0.8332, 0.0003, 0.0527], ["Si", 0.6655, 0.1654, 0.0538], ["Si", 0.8332, 0.5001, 0.0538], ["Si", 0.0004, 0.8344, 0.0527], ["Si", 0.9989, 0.3339, 0.0535], ["C", 0.1667, 0.5, 0.0667], ["C", 0.3333, 0.8333, 0.0667], ["C", 0.1667, 1.0, 0.0667], ["C", 0.3333, 0.3333, 0.0667], ["C", 0.5, 0.6667, 0.0667], ["C", 0.5, 0.1667, 0.0667], ["C", 0.6667, 0.5, 0.0667], ["C", 0.8333, 0.8333, 0.0667], ["C", 0.6667, 1.0, 0.0667], ["C", 0.8333, 0.3333, 0.0667], ["C", 0.0, 0.6667, 0.0667], ["C", 0.0, 0.1667, 0.0667], ["Si", 0.1667, 0.5, 0.1069], ["Si", 0.3333, 0.8333, 0.1069], ["Si", 0.1667, 1.0, 0.1069], ["Si", 0.3333, 0.3333, 0.1069], ["Si", 0.5, 0.6667, 0.1069], ["Si", 0.5, 0.1667, 0.1069], ["Si", 0.6667, 0.5, 0.1069], ["Si", 0.8333, 0.8333, 0.1069], ["Si", 0.6667, 1.0, 0.1069], ["Si", 0.8333, 0.3333, 0.1069], ["Si", 0.0, 0.6667, 0.1069], ["Si", 0.0, 0.1667, 0.1069], ["C", 0.1667, 0.6667, 0.1203], ["C", 0.3333, 0.0, 0.1203], ["C", 0.1667, 0.1667, 0.1203], ["C", 0.3333, 0.5, 0.1203], ["C", 0.5, 0.8333, 0.1203], ["C", 0.5, 0.3333, 0.1203], ["C", 0.6667, 0.6667, 0.1203], ["C", 0.8333, 0.0, 0.1203], ["C", 0.6667, 0.1667, 0.1203], ["C", 0.8333, 0.5, 0.1203], ["C", 0.0, 0.8333, 0.1203], ["C", 0.0, 0.3333, 0.1203], ["Si", 0.1667, 0.6667, 0.1604], ["Si", 0.3333, 0.0, 0.1604], ["Si", 0.1667, 0.1667, 0.1604], ["Si", 0.3333, 0.5, 0.1604], ["Si", 0.5, 0.8333, 0.1604], ["Si", 0.5, 0.3333, 0.1604], ["Si", 0.6667, 0.6667, 0.1604], ["Si", 0.8333, 0.0, 0.1604], ["Si", 0.6667, 0.1667, 0.1604], ["Si", 0.8333, 0.5, 0.1604], ["Si", 0.0, 0.8333, 0.1604], ["Si", 0.0, 0.3333, 0.1604], ["C", 1.0, 0.5, 0.1737], ["C", 0.1667, 0.8333, 0.1737], ["C", 0.0, 0.0, 0.1737], ["C", 0.1667, 0.3333, 0.1737], ["C", 0.3333, 0.6667, 0.1737], ["C", 0.3333, 0.1667, 0.1737], ["C", 0.5, 0.5, 0.1737], ["C", 0.6667, 0.8333, 0.1737], ["C", 0.5, 1.0, 0.1737], ["C", 0.6667, 0.3333, 0.1737], ["C", 0.8333, 0.6667, 0.1737], ["C", 0.8333, 0.1667, 0.1737], ["Si", 1.0, 0.5, 0.2139], ["Si", 0.1667, 0.8333, 0.2139], ["Si", 0.0, 0.0, 0.2139], ["Si", 0.1667, 0.3333, 0.2139], ["Si", 0.3333, 0.6667, 0.2139], ["Si", 0.3333, 0.1667, 0.2139], ["Si", 0.5, 0.5, 0.2139], ["Si", 0.6667, 0.8333, 0.2139], ["Si", 0.5, 1.0, 0.2139], ["Si", 0.6667, 0.3333, 0.2139], ["Si", 0.8333, 0.6667, 0.2139], ["Si", 0.8333, 0.1667, 0.2139], ["C", 0.1667, 0.6667, 0.2273], ["C", 0.3333, 0.0, 0.2273], ["C", 0.1667, 0.1667, 0.2273], ["C", 0.3333, 0.5, 0.2273], ["C", 0.5, 0.8333, 0.2273], ["C", 0.5, 0.3333, 0.2273], ["C", 0.6667, 0.6667, 0.2273], ["C", 0.8333, 0.0, 0.2273], ["C", 0.6667, 0.1667, 0.2273], ["C", 0.8333, 0.5, 0.2273], ["C", 0.0, 0.8333, 0.2273], ["C", 0.0, 0.3333, 0.2273], ["H", 0.1667, 0.6667, 0.25], ["H", 0.3333, 0.0, 0.25], ["H", 0.1667, 0.1667, 0.25], ["H", 0.3333, 0.5, 0.25], ["H", 0.5, 0.8333, 0.25], ["H", 0.5, 0.3333, 0.25], ["H", 0.6667, 0.6667, 0.25], ["H", 0.8333, 0.0, 0.25], ["H", 0.6667, 0.1667, 0.25], ["H", 0.8333, 0.5, 0.25], ["H", 0.0, 0.8333, 0.25], ["H", 0.0, 0.3333, 0.25], ["O", 0.6117, 0.979, 0.882], ["O", 0.1031, 0.9338, 0.6571], ["O", 0.4413, 0.023, 0.6689], ["O", 0.3334, 0.6589, 0.6154], ["B", 0.0002, 0.902, 0.6773], ["O", 0.9361, 0.5942, 0.9221], ["O", 0.9577, 0.832, 0.7941], ["O", 0.616, 0.2743, 0.6665], ["B", 0.865, 0.6701, 0.7255], ["O", 0.477, 0.9853, 0.618], ["O", 0.0112, 0.0315, 0.9634], ["O", 0.3776, 0.9719, 0.7985], ["O", 0.3219, 0.6464, 0.9655], ["O", 0.4095, 0.8029, 0.6567], ["B", 0.7367, 0.2441, 0.951], ["B", 0.2803, 0.426, 0.6673], ["La", 0.1493, 0.4882, 0.7577], ["B", 0.6669, 0.5956, 0.6296], ["B", 0.7576, 0.6808, 0.6784], ["B", 0.0154, 0.0807, 0.9362], ["B", 0.7105, 0.3379, 0.6444], ["O", 0.0457, 0.1511, 0.6999], ["B", 0.4974, 0.9567, 0.6478], ["O", 0.6973, 0.3953, 0.7537], ["B", 0.2731, 0.2766, 0.6298], ["O", 0.5412, 0.1732, 0.7109], ["O", 0.9902, 0.5226, 0.9655], ["O", 0.1015, 0.2185, 0.9257], ["La", 0.8725, 0.2436, 0.8145], ["O", 0.7479, 0.0112, 0.8389], ["La", 0.8677, 0.8722, 0.8398], ["O", 0.0019, 0.1044, 0.8144], ["O", 0.658, 0.8269, 0.9637], ["B", 0.0864, 0.9204, 0.6281], ["O", 0.3032, 0.924, 0.7397], ["B", 0.7199, 0.0052, 0.6291], ["O", 0.9801, 0.321, 0.717], ["O", 0.1577, 0.3444, 0.9683], ["O", 0.4876, 0.2949, 0.8661], ["B", 0.2642, 0.7885, 0.749], ["O", 0.4844, 0.4602, 0.9652], ["O", 0.609, 0.695, 0.8473], ["B", 0.1057, 0.0808, 0.7133], ["O", 0.0607, 0.9411, 0.7042], ["O", 0.3523, 0.1959, 0.9667], ["B", 0.3305, 0.9307, 0.9505], ["O", 0.1774, 0.4031, 0.6869], ["O", 0.3641, 0.5637, 0.6582], ["O", 0.9639, 0.6287, 0.7212], ["O", 0.207, 0.1407, 0.7341], ["O", 0.0167, 0.9832, 0.615], ["O", 0.6267, 0.1292, 0.7935], ["B", 0.2853, 0.5304, 0.8228], ["B", 0.0667, 0.2911, 0.7013], ["O", 0.7351, 0.5261, 0.8914], ["B", 0.3511, 0.6009, 0.9411], ["O", 0.8508, 0.7386, 0.7486], ["O", 0.8478, 0.4255, 0.6552], ["O", 0.8554, 0.6519, 0.9645], ["B", 0.0954, 0.1376, 0.7933], ["B", 0.8086, 0.5086, 0.8375], ["O", 0.1578, 0.4598, 0.8107], ["O", 0.7145, 0.7578, 0.9192], ["O", 0.083, 0.6196, 0.6615], ["O", 0.8812, 0.5903, 0.7827], ["B", 0.2046, 0.2513, 0.7504], ["La", 0.5134, 0.5, 0.8903], ["O", 0.1989, 0.8544, 0.9655], ["O", 0.2624, 0.4736, 0.9265], ["B", 0.8578, 0.6243, 0.9027], ["O", 0.8873, 0.6571, 0.8398], ["B", 0.4785, 0.6374, 0.8366], ["O", 0.6802, 0.3186, 0.9669], ["B", 0.6311, 0.9961, 0.8544], ["B", 0.5296, 0.321, 0.8388], ["O", 0.2209, 0.1279, 0.7933], ["B", 0.6195, 0.7642, 0.938], ["B", 0.8941, 0.7222, 0.7754], ["O", 0.4809, 0.6843, 0.9272], ["O", 0.6511, 0.0118, 0.6527], ["La", 0.5149, 0.1236, 0.8971], ["O", 0.6795, 0.8716, 0.616], ["O", 0.4301, 0.232, 0.818], ["O", 0.0057, 0.5055, 0.6161], ["O", 0.2785, 0.6978, 0.7291], ["O", 0.4637, 0.9842, 0.9658], ["O", 0.3004, 0.3883, 0.7476], ["O", 0.6584, 0.4357, 0.8297], ["B", 0.8201, 0.4541, 0.7699], ["O", 0.8141, 0.1872, 0.9654], ["O", 0.3236, 0.1943, 0.6167], ["B", 0.1703, 0.3444, 0.9402], ["O", 0.0822, 0.2036, 0.7685], ["O", 0.5368, 0.5242, 0.6154], ["O", 0.4518, 0.3179, 0.9236], ["O", 0.6601, 0.5942, 0.6585], ["O", 0.3558, 0.4991, 0.8455], ["O", 0.671, 0.3299, 0.6171], ["B", 0.4339, 0.3234, 0.9513], ["B", 0.3688, 0.6749, 0.6433], ["O", 0.8742, 0.4275, 0.8381], ["O", 0.858, 0.8214, 0.6712], ["La", 0.7962, 0.3774, 0.7097], ["O", 0.3, 0.3136, 0.6577], ["O", 0.8003, 0.6559, 0.616], ["O", 0.526, 0.0175, 0.8392], ["O", 0.8218, 0.1345, 0.6164], ["O", 0.9169, 0.7764, 0.8963], ["O", 0.3319, 0.9501, 0.923], ["La", 0.4547, 0.1525, 0.7616], ["B", 0.5125, 0.0364, 0.8104], ["O", 0.8992, 0.3851, 0.7714], ["B", 0.9861, 0.5243, 0.6441], ["B", 0.5266, 0.1512, 0.6827], ["B", 0.8586, 0.8415, 0.9121], ["O", 0.932, 0.9862, 0.9156], ["O", 0.1472, 0.8491, 0.6154], ["La", 0.1373, 0.7793, 0.8166], ["La", 0.2286, 0.8048, 0.6913], ["B", 0.2845, 0.1173, 0.8194], ["O", 0.206, 0.0105, 0.8375], ["B", 0.9277, 0.5897, 0.9507], ["O", 0.755, 0.6229, 0.7042], ["O", 0.7161, 0.23, 0.9236], ["O", 0.1895, 0.3229, 0.6156], ["O", 0.4052, 0.6699, 0.8154], ["O", 0.1925, 0.721, 0.7734]]}, "structure_after_r2scan": {"lattice_angstrom": [[9.228, 5.328, 0.0], [-9.228, 5.328, 0.0], [0.0, 0.0, 47.089]], "sites_fractional": [["Si", 0.0011, 0.5009, 0.5822], ["Si", 0.1638, 0.8342, 0.5809], ["Si", 0.0019, 0.9963, 0.5803], ["Si", 0.1697, 0.3305, 0.5813], ["Si", 0.3342, 0.6649, 0.5815], ["Si", 0.3326, 0.1707, 0.5818], ["Si", 0.5058, 0.5047, 0.5809], ["Si", 0.6694, 0.8398, 0.5813], ["Si", 0.4942, 0.9952, 0.5838], ["Si", 0.6682, 0.3307, 0.5826], ["Si", 0.8273, 0.6637, 0.5811], ["Si", 0.8341, 0.1622, 0.5821], ["C", 0.1677, 0.6678, 0.5691], ["C", 0.3328, 0.0023, 0.5694], ["C", 0.166, 0.1645, 0.5674], ["C", 0.3352, 0.4988, 0.5685], ["C", 0.4993, 0.8332, 0.5687], ["C", 0.503, 0.3345, 0.5691], ["C", 0.6672, 0.6718, 0.5677], ["C", 0.8375, 0.0005, 0.5678], ["C", 0.6655, 0.1631, 0.5699], ["C", 0.8328, 0.4986, 0.569], ["C", 0.9958, 0.8278, 0.5675], ["C", 0.0012, 0.3327, 0.57], ["Si", 0.1668, 0.667, 0.5287], ["Si", 0.3336, 0.0008, 0.5289], ["Si", 0.1664, 0.1661, 0.528], ["Si", 0.334, 0.4998, 0.5284], ["Si", 0.4998, 0.8334, 0.5287], ["Si", 0.5005, 0.3332, 0.5287], ["Si", 0.6667, 0.6681, 0.5281], ["Si", 0.8342, 0.0, 0.5281], ["Si", 0.666, 0.1657, 0.5291], ["Si", 0.8332, 0.4996, 0.5287], ["Si", 0.9986, 0.8318, 0.528], ["Si", 1.0, 0.3328, 0.529], ["C", 0.1667, 0.5, 0.5152], ["C", 0.3333, 0.8333, 0.5152], ["C", 0.1667, 1.0, 0.5152], ["C", 0.3333, 0.3333, 0.5152], ["C", 0.5, 0.6667, 0.5152], ["C", 0.5, 0.1667, 0.5152], ["C", 0.6667, 0.5, 0.5152], ["C", 0.8333, 0.8333, 0.5152], ["C", 0.6667, 1.0, 0.5152], ["C", 0.8333, 0.3333, 0.5152], ["C", 0.0, 0.6667, 0.5152], ["C", 0.0, 0.1667, 0.5152], ["Si", 0.1667, 0.5, 0.475], ["Si", 0.3333, 0.8333, 0.475], ["Si", 0.1667, 1.0, 0.475], ["Si", 0.3333, 0.3333, 0.475], ["Si", 0.5, 0.6667, 0.475], ["Si", 0.5, 0.1667, 0.475], ["Si", 0.6667, 0.5, 0.475], ["Si", 0.8333, 0.8333, 0.475], ["Si", 0.6667, 1.0, 0.475], ["Si", 0.8333, 0.3333, 0.475], ["Si", 0.0, 0.6667, 0.475], ["Si", 0.0, 0.1667, 0.475], ["C", 0.1667, 0.6667, 0.4616], ["C", 0.3333, 0.0, 0.4616], ["C", 0.1667, 0.1667, 0.4616], ["C", 0.3333, 0.5, 0.4616], ["C", 0.5, 0.8333, 0.4616], ["C", 0.5, 0.3333, 0.4616], ["C", 0.6667, 0.6667, 0.4616], ["C", 0.8333, 0.0, 0.4616], ["C", 0.6667, 0.1667, 0.4616], ["C", 0.8333, 0.5, 0.4616], ["C", 0.0, 0.8333, 0.4616], ["C", 0.0, 0.3333, 0.4616], ["Si", 0.1667, 0.6667, 0.4215], ["Si", 0.3333, 0.0, 0.4215], ["Si", 0.1667, 0.1667, 0.4215], ["Si", 0.3333, 0.5, 0.4215], ["Si", 0.5, 0.8333, 0.4215], ["Si", 0.5, 0.3333, 0.4215], ["Si", 0.6667, 0.6667, 0.4215], ["Si", 0.8333, 0.0, 0.4215], ["Si", 0.6667, 0.1667, 0.4215], ["Si", 0.8333, 0.5, 0.4215], ["Si", 0.0, 0.8333, 0.4215], ["Si", 0.0, 0.3333, 0.4215], ["C", 1.0, 0.5, 0.4083], ["C", 0.1667, 0.8333, 0.4083], ["C", 0.0, 0.0, 0.4083], ["C", 0.1667, 0.3333, 0.4083], ["C", 0.3333, 0.6667, 0.4083], ["C", 0.3333, 0.1667, 0.4083], ["C", 0.5, 0.5, 0.4083], ["C", 0.6667, 0.8333, 0.4083], ["C", 0.5, 1.0, 0.4083], ["C", 0.6667, 0.3333, 0.4083], ["C", 0.8333, 0.6667, 0.4083], ["C", 0.8333, 0.1667, 0.4083], ["Si", 1.0, 0.5, 0.3681], ["Si", 0.1667, 0.8333, 0.3681], ["Si", 0.0, 0.0, 0.3681], ["Si", 0.1667, 0.3333, 0.3681], ["Si", 0.3333, 0.6667, 0.3681], ["Si", 0.3333, 0.1667, 0.3681], ["Si", 0.5, 0.5, 0.3681], ["Si", 0.6667, 0.8333, 0.3681], ["Si", 0.5, 1.0, 0.3681], ["Si", 0.6667, 0.3333, 0.3681], ["Si", 0.8333, 0.6667, 0.3681], ["Si", 0.8333, 0.1667, 0.3681], ["C", 0.1667, 0.6667, 0.3547], ["C", 0.3333, 0.0, 0.3547], ["C", 0.1667, 0.1667, 0.3547], ["C", 0.3333, 0.5, 0.3547], ["C", 0.5, 0.8333, 0.3547], ["C", 0.5, 0.3333, 0.3547], ["C", 0.6667, 0.6667, 0.3547], ["C", 0.8333, 0.0, 0.3547], ["C", 0.6667, 0.1667, 0.3547], ["C", 0.8333, 0.5, 0.3547], ["C", 0.0, 0.8333, 0.3547], ["C", 0.0, 0.3333, 0.3547], ["H", 0.1667, 0.6667, 0.332], ["H", 0.3333, 0.0, 0.332], ["H", 0.1667, 0.1667, 0.332], ["H", 0.3333, 0.5, 0.332], ["H", 0.5, 0.8333, 0.332], ["H", 0.5, 0.3333, 0.332], ["H", 0.6667, 0.6667, 0.332], ["H", 0.8333, 0.0, 0.332], ["H", 0.6667, 0.1667, 0.332], ["H", 0.8333, 0.5, 0.332], ["H", 0.0, 0.8333, 0.332], ["H", 0.0, 0.3333, 0.332], ["Si", 0.9982, 0.5039, 0.0004], ["Si", 0.1718, 0.8378, 0.0001], ["Si", 0.0021, 0.0062, 0.9982], ["Si", 0.1636, 0.3345, 0.0022], ["Si", 0.3307, 0.6622, 0.0003], ["Si", 0.3359, 0.1711, 0.0016], ["Si", 0.4975, 0.4917, 0.0001], ["Si", 0.6639, 0.8319, 0.9987], ["Si", 0.4924, 0.997, 0.0003], ["Si", 0.6685, 0.3293, 0.0014], ["Si", 0.8362, 0.6636, 0.9993], ["Si", 0.8284, 0.1694, 0.9999], ["C", 0.1675, 0.6679, 0.0133], ["C", 0.3321, 0.0031, 0.0146], ["C", 0.1661, 0.1679, 0.0136], ["C", 0.3345, 0.499, 0.0138], ["C", 0.4981, 0.8312, 0.0126], ["C", 0.5037, 0.3331, 0.0146], ["C", 0.6666, 0.6649, 0.0111], ["C", 0.832, 0.0007, 0.0114], ["C", 0.6613, 0.1608, 0.0144], ["C", 0.8321, 0.4993, 0.0145], ["C", 0.0008, 0.8362, 0.0115], ["C", 0.9968, 0.3353, 0.0136], ["Si", 0.1668, 0.6668, 0.0534], ["Si", 0.3332, 0.0008, 0.0539], ["Si", 0.1662, 0.1662, 0.0535], ["Si", 0.3339, 0.5, 0.0537], ["Si", 0.4998, 0.8331, 0.0531], ["Si", 0.501, 0.3333, 0.054], ["Si", 0.6666, 0.666, 0.0526], ["Si", 0.833, 0.0001, 0.0526], ["Si", 0.6652, 0.1651, 0.0537], ["Si", 0.833, 0.4998, 0.0538], ["Si", 0.0003, 0.8342, 0.0526], ["Si", 0.9989, 0.3339, 0.0535], ["C", 0.1667, 0.5, 0.0667], ["C", 0.3333, 0.8333, 0.0667], ["C", 0.1667, 1.0, 0.0667], ["C", 0.3333, 0.3333, 0.0667], ["C", 0.5, 0.6667, 0.0667], ["C", 0.5, 0.1667, 0.0667], ["C", 0.6667, 0.5, 0.0667], ["C", 0.8333, 0.8333, 0.0667], ["C", 0.6667, 1.0, 0.0667], ["C", 0.8333, 0.3333, 0.0667], ["C", 0.0, 0.6667, 0.0667], ["C", 0.0, 0.1667, 0.0667], ["Si", 0.1667, 0.5, 0.1069], ["Si", 0.3333, 0.8333, 0.1069], ["Si", 0.1667, 1.0, 0.1069], ["Si", 0.3333, 0.3333, 0.1069], ["Si", 0.5, 0.6667, 0.1069], ["Si", 0.5, 0.1667, 0.1069], ["Si", 0.6667, 0.5, 0.1069], ["Si", 0.8333, 0.8333, 0.1069], ["Si", 0.6667, 1.0, 0.1069], ["Si", 0.8333, 0.3333, 0.1069], ["Si", 0.0, 0.6667, 0.1069], ["Si", 0.0, 0.1667, 0.1069], ["C", 0.1667, 0.6667, 0.1203], ["C", 0.3333, 0.0, 0.1203], ["C", 0.1667, 0.1667, 0.1203], ["C", 0.3333, 0.5, 0.1203], ["C", 0.5, 0.8333, 0.1203], ["C", 0.5, 0.3333, 0.1203], ["C", 0.6667, 0.6667, 0.1203], ["C", 0.8333, 0.0, 0.1203], ["C", 0.6667, 0.1667, 0.1203], ["C", 0.8333, 0.5, 0.1203], ["C", 0.0, 0.8333, 0.1203], ["C", 0.0, 0.3333, 0.1203], ["Si", 0.1667, 0.6667, 0.1604], ["Si", 0.3333, 0.0, 0.1604], ["Si", 0.1667, 0.1667, 0.1604], ["Si", 0.3333, 0.5, 0.1604], ["Si", 0.5, 0.8333, 0.1604], ["Si", 0.5, 0.3333, 0.1604], ["Si", 0.6667, 0.6667, 0.1604], ["Si", 0.8333, 0.0, 0.1604], ["Si", 0.6667, 0.1667, 0.1604], ["Si", 0.8333, 0.5, 0.1604], ["Si", 0.0, 0.8333, 0.1604], ["Si", 0.0, 0.3333, 0.1604], ["C", 1.0, 0.5, 0.1737], ["C", 0.1667, 0.8333, 0.1737], ["C", 0.0, 0.0, 0.1737], ["C", 0.1667, 0.3333, 0.1737], ["C", 0.3333, 0.6667, 0.1737], ["C", 0.3333, 0.1667, 0.1737], ["C", 0.5, 0.5, 0.1737], ["C", 0.6667, 0.8333, 0.1737], ["C", 0.5, 1.0, 0.1737], ["C", 0.6667, 0.3333, 0.1737], ["C", 0.8333, 0.6667, 0.1737], ["C", 0.8333, 0.1667, 0.1737], ["Si", 1.0, 0.5, 0.2139], ["Si", 0.1667, 0.8333, 0.2139], ["Si", 0.0, 0.0, 0.2139], ["Si", 0.1667, 0.3333, 0.2139], ["Si", 0.3333, 0.6667, 0.2139], ["Si", 0.3333, 0.1667, 0.2139], ["Si", 0.5, 0.5, 0.2139], ["Si", 0.6667, 0.8333, 0.2139], ["Si", 0.5, 1.0, 0.2139], ["Si", 0.6667, 0.3333, 0.2139], ["Si", 0.8333, 0.6667, 0.2139], ["Si", 0.8333, 0.1667, 0.2139], ["C", 0.1667, 0.6667, 0.2273], ["C", 0.3333, 0.0, 0.2273], ["C", 0.1667, 0.1667, 0.2273], ["C", 0.3333, 0.5, 0.2273], ["C", 0.5, 0.8333, 0.2273], ["C", 0.5, 0.3333, 0.2273], ["C", 0.6667, 0.6667, 0.2273], ["C", 0.8333, 0.0, 0.2273], ["C", 0.6667, 0.1667, 0.2273], ["C", 0.8333, 0.5, 0.2273], ["C", 0.0, 0.8333, 0.2273], ["C", 0.0, 0.3333, 0.2273], ["H", 0.1667, 0.6667, 0.25], ["H", 0.3333, 0.0, 0.25], ["H", 0.1667, 0.1667, 0.25], ["H", 0.3333, 0.5, 0.25], ["H", 0.5, 0.8333, 0.25], ["H", 0.5, 0.3333, 0.25], ["H", 0.6667, 0.6667, 0.25], ["H", 0.8333, 0.0, 0.25], ["H", 0.6667, 0.1667, 0.25], ["H", 0.8333, 0.5, 0.25], ["H", 0.0, 0.8333, 0.25], ["H", 0.0, 0.3333, 0.25], ["O", 0.603, 0.9649, 0.8831], ["O", 0.1039, 0.9321, 0.6571], ["O", 0.4374, 0.015, 0.6683], ["O", 0.3295, 0.65, 0.6155], ["B", 0.9995, 0.8885, 0.6772], ["O", 0.9344, 0.5922, 0.9224], ["O", 0.9553, 0.8114, 0.7943], ["O", 0.6153, 0.266, 0.6669], ["B", 0.8674, 0.6508, 0.7255], ["O", 0.4754, 0.9796, 0.6179], ["O", 0.0107, 0.0288, 0.9635], ["O", 0.3716, 0.9515, 0.7982], ["O", 0.3206, 0.6449, 0.9656], ["O", 0.413, 0.7975, 0.6564], ["B", 0.739, 0.244, 0.9512], ["B", 0.2716, 0.415, 0.6678], ["La", 0.1456, 0.4665, 0.7575], ["B", 0.6641, 0.5897, 0.6297], ["B", 0.7596, 0.6673, 0.6782], ["B", 0.0164, 0.0777, 0.9364], ["B", 0.7088, 0.333, 0.6449], ["O", 0.0494, 0.1298, 0.6997], ["B", 0.4964, 0.9512, 0.6475], ["O", 0.6916, 0.3706, 0.7546], ["B", 0.2716, 0.2727, 0.6297], ["O", 0.5352, 0.1583, 0.7108], ["O", 0.9895, 0.5221, 0.9658], ["O", 0.1038, 0.2157, 0.9259], ["La", 0.8688, 0.2214, 0.8154], ["O", 0.7471, 0.9934, 0.8415], ["La", 0.8636, 0.8506, 0.84], ["O", 0.9988, 0.0819, 0.816], ["O", 0.6574, 0.8263, 0.9637], ["B", 0.0873, 0.9201, 0.6281], ["O", 0.2998, 0.9035, 0.7408], ["B", 0.7205, 0.0034, 0.629], ["O", 0.968, 0.2873, 0.7172], ["O", 0.154, 0.3423, 0.9684], ["O", 0.4836, 0.2837, 0.8667], ["B", 0.2607, 0.7673, 0.7496], ["O", 0.4822, 0.4579, 0.9655], ["O", 0.6061, 0.6768, 0.8457], ["B", 0.1029, 0.0557, 0.714], ["O", 0.0576, 0.9165, 0.7045], ["O", 0.351, 0.1939, 0.9671], ["B", 0.3289, 0.9269, 0.9507], ["O", 0.1674, 0.3843, 0.6877], ["O", 0.3488, 0.5552, 0.6596], ["O", 0.9618, 0.6023, 0.7225], ["O", 0.1978, 0.1111, 0.7358], ["O", 0.0171, 0.9827, 0.6152], ["O", 0.6223, 0.1045, 0.7954], ["B", 0.2858, 0.5013, 0.8205], ["B", 0.0601, 0.2652, 0.7015], ["O", 0.7308, 0.5249, 0.8921], ["B", 0.3506, 0.5994, 0.9413], ["O", 0.8522, 0.7192, 0.7484], ["O", 0.8463, 0.4194, 0.6557], ["O", 0.854, 0.6501, 0.9647], ["B", 0.0898, 0.1144, 0.7943], ["B", 0.8021, 0.4871, 0.838], ["O", 0.154, 0.4329, 0.8101], ["O", 0.7142, 0.7574, 0.9193], ["O", 0.0792, 0.6197, 0.6614], ["O", 0.874, 0.5683, 0.7833], ["B", 0.1939, 0.2226, 0.7515], ["La", 0.5073, 0.4913, 0.8904], ["O", 0.1982, 0.8522, 0.9659], ["O", 0.2622, 0.4713, 0.9268], ["B", 0.8553, 0.6216, 0.903], ["O", 0.8886, 0.6353, 0.8406], ["B", 0.4781, 0.6108, 0.8337], ["O", 0.6802, 0.3168, 0.967], ["B", 0.6223, 0.9691, 0.8553], ["B", 0.5253, 0.3061, 0.8394], ["O", 0.2186, 0.1111, 0.7945], ["B", 0.619, 0.7635, 0.938], ["B", 0.8917, 0.7014, 0.7755], ["O", 0.4803, 0.6819, 0.9274], ["O", 0.6507, 0.0092, 0.6525], ["La", 0.5176, 0.1179, 0.8983], ["O", 0.6802, 0.8701, 0.616], ["O", 0.4281, 0.2103, 0.8191], ["O", 0.0022, 0.5013, 0.6163], ["O", 0.2742, 0.6784, 0.7293], ["O", 0.4628, 0.9837, 0.9659], ["O", 0.2893, 0.3595, 0.7482], ["O", 0.6526, 0.4229, 0.8302], ["B", 0.8164, 0.4331, 0.7704], ["O", 0.8145, 0.186, 0.9658], ["O", 0.3227, 0.191, 0.6166], ["B", 0.17, 0.3418, 0.9404], ["O", 0.0717, 0.1752, 0.7694], ["O", 0.5336, 0.5226, 0.6156], ["O", 0.4526, 0.315, 0.9242], ["O", 0.6578, 0.5832, 0.6586], ["O", 0.3513, 0.4856, 0.8459], ["O", 0.6682, 0.3278, 0.6176], ["B", 0.4332, 0.3212, 0.9518], ["B", 0.3645, 0.6673, 0.6433], ["O", 0.8565, 0.3959, 0.8394], ["O", 0.8575, 0.8087, 0.671], ["La", 0.7924, 0.3549, 0.7106], ["O", 0.2986, 0.309, 0.6576], ["O", 0.7975, 0.6512, 0.616], ["O", 0.5078, 0.9614, 0.8382], ["O", 0.8224, 0.1335, 0.6166], ["O", 0.9153, 0.7735, 0.8964], ["O", 0.3297, 0.9433, 0.9231], ["La", 0.4512, 0.133, 0.7628], ["B", 0.5051, 0.0043, 0.8106], ["O", 0.8972, 0.3659, 0.7718], ["B", 0.9831, 0.521, 0.6443], ["B", 0.5226, 0.1416, 0.6825], ["B", 0.8577, 0.8398, 0.9121], ["O", 0.9332, 0.984, 0.9157], ["O", 0.1472, 0.8479, 0.6154], ["La", 0.135, 0.7597, 0.8172], ["La", 0.2325, 0.7946, 0.6922], ["B", 0.2818, 0.0973, 0.8202], ["O", 0.2031, 0.9889, 0.8381], ["B", 0.9261, 0.5879, 0.9509], ["O", 0.7626, 0.6083, 0.7034], ["O", 0.7212, 0.2313, 0.9237], ["O", 0.1882, 0.3199, 0.6157], ["O", 0.4115, 0.6243, 0.8091], ["O", 0.1917, 0.699, 0.7742]]}, "definitions": "The barrier for holes is the channel's valence edge less the insulator's, and that for electrons is the insulator's conduction edge less the channel's. By our own rule, the glass's valence edge passes over one filled level for every 20 anions, which in oxides usually puts it 0.2 to 0.7 eV under the highest, and with nitrogen can put it further. Its conduction edge passes over up to as many empty levels that are spread over fewer than ten atoms.", "run_times": ["r²SCAN and HSE06 on the channel's crystal (8 atoms): 8 s on 16 vCPUs (Intel Xeon).", "melt, quench and vibrations of the glass with PET-MAD, 6 runs (125 atoms): 1,100 to 3,054 s each on 4 vCPUs (AMD EPYC, Intel Xeon).", "r²SCAN relaxation of the glass in the DFT code, 6 runs (125 atoms): 341 to 1,145 s each on 16 vCPUs (AMD EPYC, Intel Xeon).", "levels of the glass in the DFT code, once with HSE06 and twice with dielectric-dependent PBE0, 6 runs (125 atoms): 296 to 749 s each on 16 vCPUs (AMD EPYC, Intel Xeon).", "melt and quench of the insulator on the channel with PET-MAD, 10 runs (295 atoms): 1,241 to 2,439 s each on 16 vCPUs (AMD EPYC).", "r²SCAN relaxation of the stack in the DFT code, 10 runs (391 atoms): 272 to 603 s each on 16 vCPUs (AMD EPYC, Intel Xeon)."]}